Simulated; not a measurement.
{"material": "amorphous Mo₅₂Zr₄₈", "family": "amorphous metals", "design": {"base": "Mo", "second": "Zr", "second_percent": 48, "third": null, "third_percent": 0, "fourth": null, "fourth_percent": 0}, "nominal_atomic_percent": {"Mo": 52.0, "Zr": 48.0}, "method": "One cell of this glass, which learned potentials quenched from the melt and DFT then relaxed. One cell's values scatter about the glass's. So fast a quench leaves more disorder than a real glass has, and the composition may really crystallise or unmix. VASP then calculated the cells in r²SCAN at one k-point, without spin. A cell counts as relaxed if no force is over 0.15 eV/Å. For the moduli, our DFT code relaxed the atoms of this cell further, to a tolerance of 0.01 eV/Å, in r²SCAN at one k-point, at VASP's volume and with spin treated as in VASP. No atom moved by more than 0.07 Å. Our DFT code then relaxed the atoms again under each of six strains, at ±1%. A cell gives no moduli if an atom then moves by over 0.15 Å. One k-point is coarse for a metal, so a finer mesh could move the moduli either way. The moduli are Voigt's averages, an upper bound. Neighbours are counted within the mean of their solid-angle shells, and their means are over the atoms. The mean bond length averages each kind of bond's median. The formation energy is from the elements' crystals and molecules, whose runs had their own cutoff and k-meshes, with no correction.", "check_against_measurements": {"summary": "Against measurements on amorphous metals, this method's mean error, and its root-mean-square error in a change, were: density 3% high and 9% (31 cases); Young's modulus 9% low and 17% (58 cases, and 2 with no value). Over amorphous materials of all sorts, they were 1% high and 2% for 50 bond lengths, and 1% high and 13% for 53 coordination numbers. No formation energy or thermal conductivity was compared. Magnetisations were compared almost only for alloys rich in Fe, Co and Ni. The spins start parallel, so a dilute alloy can keep a moment here and really be no ferromagnet, as Co₄₅Y₅₅ did, with 0.12 T. Moduli for which DFT relaxed the atoms under strain, as here, weren't compared with measurements. In those that were, a learned potential proposed how the atoms shift, which relaxes them less fully, and so gives stiffer values. So this record's method is probably further below measured moduli, on average, than that comparison shows.", "properties": {"density": {"bar": "missed, with an error in a change of 9%, against a bar of 5.5% and 80% for predicting no change", "least_change_taken_as_resolved": "10%"}, "Young's modulus": {"bar": "unchecked", "least_change_taken_as_resolved": "22%"}}}, "atoms_in_the_cell": {"Mo": 52, "Zr": 48}, "density_g_per_cm3": 8.042, "youngs_modulus_gpa": 82.583, "mean_coordination": 12.68, "mean_bond_length_angstrom": 3.045, "formation_energy_ev_per_atom": 0.158, "bulk_modulus_gpa": 141.476, "shear_modulus_gpa": 29.437, "failures": [], "structure_from_the_learned_potential": {"cubic_cell_side_angstrom": 12.483, "positions_angstrom": {"Mo": [[11.763, 8.633, 5.331], [5.833, 8.759, 3.623], [8.983, 2.008, 10.964], [1.701, 12.365, 11.896], [11.883, 10.798, 12.443], [2.85, 5.696, 4.967], [2.045, 0.863, 6.739], [8.294, 12.448, 3.916], [12.475, 4.552, 8.091], [4.248, 12.33, 5.625], [5.108, 3.67, 8.059], [3.965, 2.824, 5.922], [2.844, 10.783, 7.632], [0.99, 3.884, 0.892], [7.02, 7.678, 1.713], [9.592, 7.734, 9.818], [6.196, 11.273, 7.475], [8.761, 11.234, 6.202], [10.836, 10.158, 9.988], [2.511, 1.111, 4.142], [1.892, 9.754, 0.773], [8.249, 9.714, 9.218], [2.067, 7.893, 6.26], [5.299, 6.565, 12.47], [9.18, 6.131, 2.187], [10.083, 9.334, 7.251], [10.97, 11.02, 4.784], [5.732, 4.093, 4.767], [8.813, 4.488, 9.825], [12.454, 0.887, 5.236], [10.24, 6.304, 4.307], [9.007, 3.576, 0.418], [11.041, 5.673, 9.986], [9.846, 1.227, 6.219], [10.839, 3.849, 2.22], [5.423, 9.1, 8.655], [4.453, 0.803, 8.082], [3.978, 11.042, 9.767], [6.396, 11.066, 4.663], [4.401, 8.818, 1.31], [1.399, 3.46, 5.712], [12.328, 1.922, 7.835], [11.373, 3.484, 11.266], [2.404, 5.446, 7.653], [0.119, 6.238, 6.008], [1.893, 0.5, 9.224], [10.206, 3.011, 8.471], [0.555, 2.5, 3.159], [1.34, 2.495, 11.122], [2.938, 8.202, 8.511], [2.537, 3.091, 8.562], [8.494, 1.392, 1.685]], "Zr": [[6.4, 4.095, 11.007], [11.685, 0.517, 10.265], [4.155, 1.706, 10.679], [8.919, 9.032, 3.807], [9.075, 11.869, 11.817], [1.156, 10.393, 10.09], [7.056, 6.688, 9.101], [3.259, 8.463, 11.217], [6.818, 1.325, 6.11], [10.579, 1.26, 3.492], [7.388, 8.587, 6.5], [6.555, 4.425, 1.719], [7.756, 4.224, 6.925], [2.735, 1.462, 1.226], [6.928, 10.904, 1.659], [7.058, 1.958, 9.024], [8.318, 6.218, 12.048], [12.479, 7.886, 8.375], [11.428, 5.885, 0.48], [4.62, 6.415, 2.999], [4.233, 5.871, 9.803], [0.438, 5.536, 3.408], [6.445, 8.923, 11.431], [2.257, 8.419, 3.478], [3.877, 11.134, 2.976], [12.077, 11.413, 7.48], [9.446, 8.917, 0.167], [2.078, 6.681, 1.011], [9.935, 6.339, 7.22], [0.667, 11.78, 2.485], [4.356, 11.386, 12.456], [6.48, 11.838, 10.256], [5.552, 1.42, 3.273], [3.22, 3.779, 3.097], [11.614, 1.383, 0.613], [12.369, 8.165, 11.558], [1.33, 5.429, 10.597], [5.005, 6.299, 6.639], [10.092, 11.224, 2.022], [6.411, 1.505, 0.146], [7.426, 6.234, 4.408], [3.763, 4.238, 0.046], [1.564, 10.765, 5.183], [8.355, 3.284, 3.879], [11.06, 3.718, 5.516], [4.375, 9.297, 5.803], [9.246, 12.416, 8.665], [11.842, 8.623, 2.356]]}}, "structure_relaxed_by_dft": {"cubic_cell_side_angstrom": 12.46, "positions_angstrom": {"Mo": [[11.916, 8.52, 5.272], [5.884, 8.688, 3.75], [9.052, 2.049, 10.827], [1.56, 0.01, 11.792], [11.847, 10.813, 12.358], [3.07, 4.954, 5.68], [1.978, 0.703, 6.658], [8.327, 12.414, 3.854], [12.168, 4.557, 8.323], [4.266, 12.203, 5.615], [4.844, 3.734, 7.773], [3.988, 2.415, 5.753], [2.686, 10.676, 7.626], [1.075, 3.876, 0.869], [7.054, 7.662, 1.781], [9.333, 8.031, 9.672], [6.137, 11.265, 7.52], [8.755, 11.109, 6.154], [10.799, 10.015, 9.914], [2.472, 1.004, 4.024], [2.117, 9.839, 0.618], [7.828, 9.891, 8.976], [2.164, 7.642, 5.96], [5.436, 6.503, 0.155], [9.262, 6.244, 2.292], [10.083, 9.177, 7.028], [11.013, 11.017, 4.598], [5.698, 4.064, 4.802], [9.19, 4.592, 9.677], [12.41, 0.87, 5.151], [10.352, 6.682, 4.531], [9.154, 3.614, 0.378], [10.933, 6.285, 10.412], [9.896, 1.075, 6.038], [10.665, 4.059, 2.489], [5.296, 9.071, 8.736], [4.336, 0.783, 8.101], [3.827, 11.019, 9.809], [6.436, 11.037, 4.66], [4.527, 8.782, 1.308], [1.293, 3.262, 5.658], [12.142, 1.954, 7.863], [11.437, 3.479, 10.658], [2.313, 5.645, 8.05], [0.262, 5.905, 6.235], [1.762, 0.511, 9.141], [9.715, 2.775, 7.987], [0.503, 2.627, 3.013], [1.268, 2.485, 10.961], [2.87, 8.173, 8.387], [2.408, 3.108, 8.286], [8.505, 1.461, 1.572]], "Zr": [[6.636, 4.152, 11.143], [11.516, 0.46, 10.173], [4.046, 1.892, 10.593], [8.9, 9.108, 3.781], [8.986, 11.815, 11.679], [1.114, 10.368, 10.001], [7.037, 6.723, 9.204], [3.383, 8.291, 11.126], [6.905, 1.271, 6.188], [10.604, 1.328, 3.317], [7.427, 8.472, 6.506], [6.688, 4.429, 1.839], [7.466, 4.357, 7.088], [2.715, 1.476, 1.192], [6.971, 10.934, 1.646], [6.807, 2.047, 9.116], [8.401, 6.226, 12.085], [12.432, 7.907, 8.375], [11.487, 5.687, 0.555], [4.471, 6.394, 3.271], [4.334, 5.608, 9.828], [0.635, 5.705, 3.556], [6.53, 8.998, 11.521], [2.285, 8.478, 3.287], [3.948, 11.054, 2.95], [11.941, 11.332, 7.398], [9.631, 8.812, 0.203], [2.273, 6.563, 1.002], [9.88, 6.21, 7.366], [0.697, 11.791, 2.352], [4.378, 11.533, 0.061], [6.312, 11.897, 10.336], [5.625, 1.364, 3.204], [3.232, 3.726, 3.121], [11.537, 1.567, 0.483], [0.185, 8.175, 11.705], [1.363, 5.382, 10.684], [5.002, 6.53, 6.653], [10.116, 11.26, 1.914], [6.32, 1.629, 0.168], [7.492, 6.179, 4.454], [4.009, 4.171, 0.207], [1.542, 10.637, 5.089], [8.286, 3.157, 4.069], [10.971, 3.797, 5.44], [4.342, 9.352, 5.811], [9.083, 12.365, 8.606], [11.833, 8.665, 2.409]]}}, "run_times": ["tight r²SCAN relaxation in our DFT code, 6 runs (100 atoms): 39 to 112 s each on 16 vCPUs (AMD EPYC, Intel Xeon).", "r²SCAN relaxations in our DFT code at a strain of each sign, 31 runs (100 atoms): 70 to 248 s each on 16 vCPUs (AMD EPYC, Intel Xeon)."]}